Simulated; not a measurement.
{"defect": "F in place of O", "place": "10.0 Å from the electrode's outer plane at interface 1, in the monoclinic ZrO₂", "stack": "monoclinic ZrO₂(010) between TiN(001) electrodes with 5.5 more O per nm²", "series": ["F in place of O, in a stack of monoclinic ZrO₂(010) between TiN(001) electrodes with 5.5 more O per nm², by its depth", "Impurities in place of O in the middle of the oxide, in a stack of monoclinic ZrO₂(010) between TiN(001) electrodes with 5.5 more O per nm², by the element", "F in place of O in the middle of the oxide, for monoclinic ZrO₂ between electrodes, by the electrode"], "model": "The clean cell has 300 atoms and an area of 108 Å², with sides of 10.7 and 10.8 Å. It repeats the electrode and the oxide with no vacuum, so it's a shorted capacitor with two interfaces, whose outer planes of metal are 22.0 Å apart. The electrode is 5 atomic planes of rock-salt TiN(001). It's strained by +3.3% and −2.3% in the plane, to fit the oxide, which has r²SCAN's lattice. The oxide has 6 O atoms beyond its formula for each interface. From interface 1 to 2, its planes of 8 cations have 14, 16, 16, 16, 16, 16, 16 and 14 O atoms before, between and after them. The learned potential PET-MAD annealed its faces from 2200 K, with springs that kept the electrode whole and the layers from mixing. r²SCAN took the lowest of 3 such stacks, tried 14 local disturbances on it (none of the last round lowered it by over 0.06 eV), and relaxed its atoms and period. It is one model, and a real interface has many structures.", "method": "Plane-wave PAW DFT, with waves that fade out about a cutoff of 510 eV and end at 561, a shifted 2×2×1 k-mesh and 0.2 eV of Gaussian smearing, extrapolated to none. The meta-GGA r²SCAN and the screened hybrid HSE06 each relaxed all the atoms, and the meta-GGA LAK is a single point on r²SCAN's structures. Each functional's last run had a search for lower electronic states, and a free spin unless a note says otherwise. A hybrid gives the oxide the widest gap of these, and is the least suited to the metal. The learned potential PET-MAD relaxed 13 starts at this site. r²SCAN relaxed 1 of the resulting forms, and then the lowest with its ions moved as for a higher and a lower charge. HSE06 began from r²SCAN's lowest, from any near rival of another charge, and with those moves if a level lay near the Fermi level. Before r²SCAN's lowest form was chosen, another learned potential relaxed 64 distortions of the best so far, which gave no new form to try. The lattice is the clean stack's. Every formation energy includes r²SCAN's step to a 4×4×1 mesh, which is +0.06 eV. The oxide's band edges are its bulk's in the same functional, lined up by the potential at its inner atoms. The cell is neutral, so any charge on the defect comes from the electrodes, whose Fermi level sets it. Every value is for this cell's 9.2 × 10¹³ defects per cm², with no correction to a lone defect. Inside the oxide that density favours smaller charges, lowers a positive defect's levels and raises a negative one's. No value has vibrations or temperature.", "known_errors": "Against 10 measured barriers for electrons, in stacks with stoichiometric interfaces, HSE06 was 1.34 eV off on average (42% of their size), mostly too low. That failed our check, as it did no better between like cases than predicting no change. Against 8 measured barriers for electrons, in stacks with oxidised interfaces, HSE06 was 0.80 eV off on average (25% of their size), mostly too low. That failed our check, as it did no better between like cases than predicting no change. A defect's shift of the barrier had the measured sign in 9 of 9 cases in HSE06, as a median over sites, though 7 of those medians were under 0.1 eV. No formation energy or size of a shift was checked. Where this model's barriers differ from a real gate's, a defect inside the oxide can take another charge there, and its energy differs by about its charge times that. In r²SCAN, doubling the cell's area (at one k-point) lowered the formation energies of charged defects inside the oxide by 0.07 to 0.21 eV in HfO₂ (four cases, averaging 3.5% of their mean size) and by 0.4 to 0.5 eV in SiO₂ (three, 23%). It moved two in amorphous Al₂O₃ by −0.1 and +0.7 eV, the second of which had rebuilt the small cell's glass, and two at an interface by up to 0.06 eV. A harder search, from other random starts, agreed within 0.02 eV in 22 of 23 sampled cases, and lowered one O vacancy in a glass by 1.4 eV (23%). Both used only PET-MAD. Further starts from another learned potential lowered 5 of 50 cases by over 0.1 eV, by a median of 0.4 eV (19%) and up to 4.8, and the method says whether this case had those. No search annealed, so a lower form can still be missed, above all in a glass.", "conventions": "A formation energy exchanges atoms with F₂ molecules and O₂ molecules. Edges and peaks count from the Fermi level, and the near atoms' places from the defect, with z rising through the oxide from interface 1 to 2. The barrier runs from the Fermi level to the oxide's conduction edge, and HSE06's is for its own relaxed stack. The bands' shift fades towards a far electrode because the two are shorted. A peak is one in the density of Kohn–Sham states on the oxide's atoms near the defect, between −5 and +2.8 eV, and isn't a charge transition level. An orbital of both spins that lay wholly on those atoms would count as two states. The defect's charge state counts from the clean site, and is inferred from the count of electrons, the spin and the electrode's gain of Bader electrons, where those agree. Other charge states are given if they were found within 0.7 eV in r²SCAN, or 0.35 in HSE06. The electrode's gain is a tenth to four fifths of the charge, since the oxide's polarisation offsets part of it, and its outer layer can take part.", "the_site_in_the_clean_stack_in_r²SCAN": [{"atom": "O199", "bonds_angstrom": ["Zr 2.04", "Zr 2.07", "Zr 2.16"], "bader_charge": -1.32}], "formation_energy_eV": {"HSE06": -0.16, "LAK": -0.3, "r²SCAN": -0.24}, "inferred_charge_state": {"HSE06": "+1", "LAK": "+1", "r²SCAN": "+1"}, "electron_barrier_of_the_clean_interface_eV": {"HSE06": 1.65, "LAK": 1.42, "r²SCAN": 1.39}, "agreement_of_the_functionals": {"formation_energy": "the same sign in all, with a spread of 0.14 eV, or 60% of its mean size"}, "relaxed_structure": {"HSE06": {"bonds_angstrom": {"F301": {"Zr207": 2.18, "Zr183": 2.19, "Zr203": 2.31}}, "largest_move_of_a_host_atom_angstrom": {"within 5 Å": 0.15, "beyond": 0.06}, "near_atoms_angstrom": {"F301": [0.0, 0.0, 0.0], "Zr207": [-0.05, -1.77, 1.27], "Zr183": [-1.01, 1.23, -1.51], "Zr203": [1.81, 1.18, 0.81], "O189": [0.51, 2.42, -0.35], "O211": [1.63, -0.58, 1.88], "O187": [-2.6, 0.07, -0.67], "O188": [2.68, 0.1, -0.68], "O175": [-1.02, -0.51, -2.6], "O223": [-1.0, -0.58, 2.6], "O195": [-1.31, -2.55, -0.26], "O192": [1.35, -2.53, -0.35], "O219": [0.35, 2.03, 2.32], "O193": [-2.16, 2.55, -0.3], "O171": [0.32, 2.06, -2.92], "Zr180": [2.62, -1.62, -1.86], "O163": [1.62, -0.49, -3.23]}}, "r²SCAN": {"bonds_angstrom": {"F301": {"Zr207": 2.18, "Zr183": 2.18, "Zr203": 2.31}}, "largest_move_of_a_host_atom_angstrom": {"within 5 Å": 0.15, "beyond": 0.06}}}, "electrons": {"HSE06": {"oxide_edges_nearest_the_defect_in_the_clean_stack_eV": {"valence": -3.52, "conduction": 1.68}, "those_edges_as_the_layer_of_defects_shifts_them_eV": {"valence": -3.81, "conduction": 1.4}, "peaks_that_it_adds_in_that_gap": "none found", "bader_electrons_gained_by_the_electrode": 0.38, "bader_charges": {"F301": -0.82, "Zr207": 2.73, "Zr183": 2.75, "Zr203": 2.73}, "their_changes_from_the_clean_stack": {"Zr207": 0.0, "Zr183": 0.02, "Zr203": 0.0}, "spin_on_the_near_atoms_muB": 0.0, "shift_of_the_oxide's_bands_eV_by_distance_from_that_interface": {"4 Å": -0.13, "7 Å": -0.24, "12 Å": -0.26, "15 Å": -0.18, "18 Å": -0.08}}, "LAK": {"oxide_edges_nearest_the_defect_in_the_clean_stack_eV": {"valence": -2.81, "conduction": 1.48}, "those_edges_as_the_layer_of_defects_shifts_them_eV": {"valence": -3.09, "conduction": 1.19}, "peaks_that_it_adds_in_that_gap": "none found", "bader_electrons_gained_by_the_electrode": 0.37, "bader_charges": {"F301": -0.82, "Zr207": 2.72, "Zr183": 2.74, "Zr203": 2.72}, "their_changes_from_the_clean_stack": {"Zr207": 0.0, "Zr183": 0.02, "Zr203": 0.0}, "spin_on_the_near_atoms_muB": 0.0, "shift_of_the_oxide's_bands_eV_by_distance_from_that_interface": {"4 Å": -0.14, "7 Å": -0.24, "12 Å": -0.27, "15 Å": -0.2, "18 Å": -0.1}}, "r²SCAN": {"oxide_edges_nearest_the_defect_in_the_clean_stack_eV": {"valence": -2.71, "conduction": 1.45}, "those_edges_as_the_layer_of_defects_shifts_them_eV": {"valence": -3.0, "conduction": 1.16}, "peaks_that_it_adds_in_that_gap": "none found", "bader_electrons_gained_by_the_electrode": 0.36, "bader_charges": {"F301": -0.81, "Zr207": 2.68, "Zr183": 2.7, "Zr203": 2.69}, "their_changes_from_the_clean_stack": {"Zr207": 0.0, "Zr183": 0.02, "Zr203": 0.0}, "spin_on_the_near_atoms_muB": 0.0, "shift_of_the_oxide's_bands_eV_by_distance_from_that_interface": {"4 Å": -0.14, "7 Å": -0.24, "12 Å": -0.28, "15 Å": -0.21, "18 Å": -0.1}}}, "run_times": ["search of the defect's forms with the learned potential PET-MAD (300 atoms): 133 s on 16 vCPUs (Intel Xeon).", "relaxation with r²SCAN (300 atoms): 106 s on 16 vCPUs (AMD EPYC).", "single point with r²SCAN, 4 runs (300 atoms): 220 to 761 s each on 32 vCPUs (AMD EPYC, AMD EPYC 9755).", "relaxation with r²SCAN, 3 runs (300 atoms): 273 to 926 s each on 32 vCPUs (AMD EPYC, Intel Xeon).", "relaxations with a learned potential, and not DFT (300 atoms): 9 s on one shared H100.", "single point with HSE06 (300 atoms): 459 s on one H200.", "relaxation with HSE06 (300 atoms): 44 s on one H200.", "single point with HSE06, 2 runs (300 atoms): 235 to 279 s each on one H100.", "relaxation with HSE06 (300 atoms): 49 s on one H100.", "single point with LAK, 2 runs (300 atoms): 577 to 1,929 s each on 32 vCPUs (AMD EPYC, AMD EPYC 9755)."]}